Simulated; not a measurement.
{"formula": "MnCu3", "space_group": "I4/mmm", "property": "orbital make-up of the electronic states", "method": {"name": "r²SCAN, with Löwdin's projections of the states", "program": "our DFT code", "known_error": "In our tests on 61 crystals, our DFT code and VASP agreed within 0.05 eV on a centre and 1 point on a share nine times in ten, but another choice of orbitals often changes a share by 10 to 60% of itself, and typically moves a centre by 0.1 eV, or by 0.3 for an early metal's d and 0.7 for a metal's p."}, "notes": ["Our DFT code projects the states on free atoms' orbitals, made orthogonal by Löwdin's method, and our own script averages over energy, so counts and shares are approximate.", "A shell's centre is the mean energy of the middle 80% of its filled states, over all its element's atoms, and its marks are the means around their 10% and 90% points. Its count includes its share of the bonds, so a formally empty shell has one too.", "Energies are from the Fermi level, and states are counted down to −12 eV. A shell may have gaps between its marks, so its centre is a mean and needn't be a level. Weight in a distant band can pull a mark far out, and the centre too.", "Densities of states are of both spins, and are converged to about 5%, except beside narrow peaks and in dips. Those at the Fermi level are averaged over about 0.1 eV, so beside a steep edge they take in its tail.", "The remaining notes are on the crystal's structure and ground state.", "r²SCAN can give a metal moments that are too large, or that the real one lacks, and can choose the wrong order."], "caution": "Some of these results are doubtful; see the notes after them.", "structure": {"cell": {"a": 3.67, "c": 14.676}, "sites": [["Mn", "4e", 0, 0, 0.1256], ["Cu", "4c", 0, 0.5, 0], ["Cu", "4d", 0, 0.5, 0.25], ["Cu", "4e", 0, 0, 0.3758]], "relaxed_in": "r²SCAN", "starting_structure": "a calculated one from the Alexandria database"}, "values": {"filled_shells": {"Mn 3d": {"electrons_per_atom": 5.6, "centre_eV": -3.33, "lower_mark_eV": -5.1, "upper_mark_eV": -1.6}, "Cu 3d": {"electrons_per_atom": 9.8, "centre_eV": -3.29, "lower_mark_eV": -4.7, "upper_mark_eV": -2.1}}, "states_at_the_fermi_level_per_eV_per_atom": 0.26, "mean_states_per_eV_per_atom_in_ranges_from_the_fermi_level": {"−1.5 to 0 eV": 0.36, "−0.3 to 0 eV": 0.29, "0 to 0.3 eV": 0.29, "0 to 1.5 eV": 0.48}, "shares_at_the_fermi_level_percent": {"Mn 3d": 26, "Cu 3d": 19, "the rest": 55}, "states_at_the_fermi_level_per_eV_per_atom_of_its_element": {"Mn 3d": 0.27, "Cu 3d": 0.066}}, "ground_state": {"method": "r²SCAN", "program": "our DFT code", "energy_above_hull_meV_per_atom": 25, "magnetic_order": "antiferromagnetic"}, "notes_on_the_results": {"notes": ["Within 1.5 eV of the Fermi level the density of states, per eV and atom and averaged over about 0.1 eV, is highest (0.60) at +0.90 eV. Within 1.5 eV of the Fermi level it is lowest (0.26) at the Fermi level.", "The rest of the states lies in shells that aren't named, such as most elements' outer s, or in no orbital, as between the atoms. At the Fermi level it is so large that the named shells are a poor description. Most metals' empty p shells aren't projected on, so their neighbours' counts and shares take in part of that weight."]}, "run_times": {"this_property": ["Our DFT code, r²SCAN single point with density of states (16 atoms, 300 k-points, 1,620-point k-mesh for the density of states, spin-polarised): 81 s on 16 vCPUs (AMD EPYC)."]}}